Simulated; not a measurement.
{"step": "RuCl4* → RuCl3* + Cl*", "covered_by": "I*, 4 in the cell, or 4.1 a nm²", "face": "CsCl-type RuSi(110)", "about": "Part of a network of reactions for the thermal atomic layer deposition of RuSi on itself. The slab was cut from the crystal at rev-vdW-DF2's lattice (a = 2.931 Å), and is 6.3 Å thick, with its lowest 50% of atoms held and Ru and Si outermost. In rev-vdW-DF2 it had the lowest surface energy of 8 endings of 5 low-index faces that aren't polar, each in its smallest cell, at chemical potentials midway between those of the film's equilibria with its two neighbouring solids. In rev-vdW-DF2's tests of this slab with Cl, CO and an adatom, a finer k-mesh than the energies' moved an energy of adsorption by up to 0.03 eV (1.5%), a wider cell (where the site was the same) by 0.02 eV (1.1%), and more held layers by 0.04 eV (2.2%), where the percentages are of those energies' mean size. The film is taken to be this form of the crystal, though it may grow in another, or be amorphous.", "method": "Plane-wave PAW DFT in our DFT code. rev-vdW-DF2 made the structures and vibrations, from starts that learned potentials proposed, and r²SCAN+rVV10, optB88-vdW and RPBE are single points on those structures. optB88-vdW is close kin to rev-vdW-DF2, so their agreement shows little. RPBE has no dispersion, so it binds large fragments too weakly, to the slab and to each other. A star marks what is adsorbed. Energies are electronic, with no zero-point energy unless they say so. PET-MAD ran with D3 dispersion. The slab is Ru32Si32, with its lowest 32 atoms held, in a cell of 0.97 nm² by 25 Å, with a dipole correction. Its k-mesh is 2×2 shifted for structures and 3×3 for energies, which are extrapolated from a Gaussian smearing of 0.2 eV. Each energy had a search for lower electronic states. rev-vdW-DF2's also tested for a magnet, and the other methods have spin only where it found one. In a bond or a structure the slab's atoms are marked (s) and the layer's (l), and z is from the slab's highest atom under the layer alone. Atoms count as bonded within 1.22 times the sum of their covalent radii plus 0.1 Å, and hollows of different stacking aren't told apart. Wavenumbers are with the slab held still, so by the reduced mass the stretch of a bond to one of its atoms is too low, by up to about half where that atom is much the lighter. The layer is held still too, so the stretch of a heavy atom's bond to one of its light atoms can be several times too low. The layer's copies are spectators, and whatever the equation names is added to them. Every structure has that same count, which stay whole on the slab but are arranged anew, and its energy is taken against the layer alone, as its own search arranged it, which needn't be the lowest way. What is added can squeeze the spectators into the rest of a small cell, which can cost more than on a wide face at this coverage. Only a metal atom that is added, bare or in a complex, may bond to spectators, and not if one of its ligands is their like. Any other bond to one counts as another species, and so as another step. Whether such a layer would form, or last at a process's temperature, isn't tested here. Each reactant and product is at its lowest found, in a cell of its own with the whole layer. But RuCl4* was sought by landing the free molecule, so a lower form may lie behind a barrier. A path may pass through such a form, and the values still count from the given one.", "the_layer_alone_in_rev-vdW-DF2": {"copies_by_their_bonds": {"I to 2 Ru and 1 Si": 4}}, "search": "The learned potential PET-MAD began 18 scans and 40 guesses with the bonds half made, tried tops in 64 further arrangements of the spectators, and refined the lowest. DFT tried 2 of its lowest paths, and a lower one may exist. Moves between sites, of the spectators too, are taken to be faster than the step.", "known_errors": ["Against 15 barriers of small molecules on Ru, Rh, Ir and NiAl, derived from measurements (three are those of functionals that match molecular beams, one of them RPBE), the mean absolute error was 0.41 eV (46% of the mean size) in rev-vdW-DF2, 0.50 (55%) in r²SCAN+rVV10, 0.35 (39%) in optB88-vdW and 0.16 (18%) in RPBE. On average rev-vdW-DF2 put the 7 from the gas 0.56 eV (77%) too low, the 5 splittings on the surface 0.29 eV (31%) too low and the 3 recombinations 0.28 eV (22%) too high. In rev-vdW-DF2, 29 differences between them of over 0.2 eV (0.87 on average) were 58% off, and 86% had the right sign. So rev-vdW-DF2 missed our pass mark (0.2 eV and 25%, with differences under 50% off and 85% right in sign). RPBE met it. Trends between faces are barely tested. No measured case had a halogen, a precursor or a large ligand, or was on Mo or a silicide.", "In all 26 whole reactions that were checked against tabulated enthalpies (of metal halides, carbonyls and RuO₄), all four methods put the way from the gaseous precursor to the film too far uphill, by a mean 1.6 to 1.9 eV a molecule (47% to 57% of the mean size). Their spread doesn't show this error, and how it's shared among the steps is unknown.", "That check is of clean faces. Among spectators only two values were checked, water's binding among O on Ru and CO's barrier to burning among O on Rh (with 0.44 of a layer, against the measured 0.5), and the mean absolute error was 0.18 eV (20% of the mean size) in rev-vdW-DF2, 0.33 (37%) in r²SCAN+rVV10, 0.18 (21%) in optB88-vdW and 0.27 (30%) in RPBE. These are too few for a pass.", "A lower arrangement may exist. A fragment that is no step's reactant has seldom had such a start.", "Of 161 random states and tops on covered faces, a search twice as long from another seed found one lower by over 0.1 eV for 29 (18%), by 1.12 eV at most, and only a higher one for 25. It found one for 1 of the 2 that had none.", "In 14 random cases with no spin in the narrower cells, VASP's r²SCAN+rVV10 gave the saddles' heights over their two ends within 0.008 eV of this program's on average (1.0% of their mean size), and 0.04 eV at worst."], "outcome": "The top is a saddle that was converged on DFT's forces, with a negative curvature along its mode. DFT relaxations from its two sides gave the structures before and after it. Those could stop at 0.05 eV/Å, so either may be a shelf and no true minimum.", "top_above_the_reactants_eV": {"covered": {"rev-vdW-DF2": 0.56, "r²SCAN+rVV10": 0.6, "optB88-vdW": 0.6, "RPBE": 0.65, "range": "0.09 eV, 15% of their mean size (0.04 eV without RPBE)"}, "clean": {"rev-vdW-DF2": 0.36, "r²SCAN+rVV10": 0.35, "optB88-vdW": 0.39, "RPBE": 0.33}}, "top_above_the_free_molecule_eV": {"covered": {"rev-vdW-DF2": -2.32, "r²SCAN+rVV10": -2.37, "optB88-vdW": -2.32, "RPBE": 0.15, "range": "2.52 eV, 141% of their mean size (0.05 eV without RPBE)", "signs": "differ, but only by RPBE's"}, "clean": {"rev-vdW-DF2": -3.98, "r²SCAN+rVV10": -4.25, "optB88-vdW": -3.88, "RPBE": -2.01}}, "rise_of_the_top_from_the_clean_face_eV": {"rev-vdW-DF2": 1.66, "r²SCAN+rVV10": 1.88, "optB88-vdW": 1.56, "RPBE": 2.16, "range": "0.60 eV, 33% of their mean size (0.32 eV without RPBE)", "signs": "agree"}, "entrance": "PET-MAD pressed the molecule through the layer onto the slab and lifted it off in several ways, and DFT relaxed only the highest point of the lowest one or two, with the height of its centre held and springs that keep its bonds from stretching far, which can raise it. A point whose layer then moved by over 0.8 Å is passed over, so the easiest way in may be lower. It lay 4.1 Å from the slab, and at -0.45 eV against the free molecule in rev-vdW-DF2. So no clear barrier over the gas was seen, but the potential may hide one further in. The layer moved by up to 0.4 Å in that relaxation, so a point further in may lie higher.", "rates": {"about": "By transition-state theory, at kT/h over the highest in free energy of the top and the two sides, with no tunnelling, diffusion or count of equivalent paths. Where two fragments meet, a constant is per site, and is to be multiplied by both coverages. The adsorbate's atoms vibrate harmonically on a rigid slab, with imaginary modes and those under 50 cm⁻¹ raised to that, which understates the entropy of what is loosely bound. They leave out the layer's own vibrations and the entropy of its arrangements. The products apart have no energy here, so no rise to them is counted.", "°C": [200, 300, 400], "forward": {"rev-vdW-DF2_zero_point_change_to_the_top_eV": -0.01, "rev-vdW-DF2_prefactor_over_the_top_at_300_°C_per_s": "2.7e+12", "log10_rate_constant_per_s": {"rev-vdW-DF2": [6.5, 7.6, 8.3], "r²SCAN+rVV10": [6.2, 7.3, 8.0], "optB88-vdW": [6.2, 7.3, 8.0], "RPBE": [5.6, 6.8, 7.7], "range": [0.9, 0.8, 0.6], "range_without_RPBE": [0.3, 0.3, 0.3]}}, "from_the_gas": {"about": "Of an ideal gas that is trapped at every collision, and then either leaves or takes this step, on 15 sites a nm². It assumes a free way to where the path begins, which may be a ready hole in the layer, so the real chance may be orders of magnitude lower.", "collisions_per_site_and_s_at_10_Pa": [5200.0, 4700.0, 4300.0], "log10_chance_per_collision_if_the_way_in_is_free": {"rev-vdW-DF2": [0.0, 0.0, 0.0], "r²SCAN+rVV10": [0.0, 0.0, 0.0], "optB88-vdW": [0.0, 0.0, 0.0], "RPBE": [-8.9, -8.4, -8.1], "range": [8.9, 8.4, 8.1], "range_without_RPBE": [0.0, 0.0, 0.0]}}}, "in_rev-vdW-DF2": {"apart": {"RuCl4*": "Ru to 2 Ru and 1 Si; Cl to 1 Si; Cl to 1 Ru (×2); Ru to a spectator's I"}, "along_the_path": {"before": {"eV_against_the_top_on_the_structures_mesh": -0.57, "parting_Ru1–Cl2_Å": 2.44, "bonded": "Ru to 2 Ru and 1 Si; Cl to 1 Si; Cl to 1 Ru (×2); Ru to a spectator's I"}, "top": {"eV_against_the_top_on_the_structures_mesh": 0.0, "parting_Ru1–Cl2_Å": 3.63, "bonded": "Ru to 2 Ru and 1 Si; Cl to 1 Si; Cl to 1 Ru (×2); Ru to a spectator's I"}, "after": {"eV_against_the_top_on_the_structures_mesh": -0.06, "parting_Ru1–Cl2_Å": 3.71, "bonded": "Ru to 2 Ru and 1 Si; Cl to 1 Ru and 1 Si; Cl to 1 Ru (×2); Ru to a spectator's I"}}, "at_the_top": {"bonds_to_the_slab_Å": {"Ru1–Si(s)": [2.35], "Ru1–Ru(s)": [2.86, 3.01], "Cl2–Si(s)": [2.2], "Cl3–Ru(s)": [2.42], "Cl4–Ru(s)": [2.39]}, "own_bonds_Å": {"Ru1–Cl3": 2.38, "Ru1–Cl4": 2.28, "Ru1–Cl5": 2.31}, "bader_charge_e": -1.46, "bader_charges_e": {"Ru1": 0.41, "Cl2": -0.66, "Cl3": -0.4, "Cl4": -0.36, "Cl5": -0.44}, "work_function_eV": {"the_layer_alone": 4.88, "with_it": 5.6}, "wavenumbers_cm-1": "50 86 103 114 131 140 154 180 184 231 239 256 281 315 350", "to_the_nearest_spectators_Å": ["Ru1–I(l) 2.68", "Cl2–I(l) 3.37", "Cl2–I(l) 3.42"], "structure_Å": "Ru1 0.00 0.00 2.18; Cl2 2.38 2.74 2.28; Cl3 -0.80 2.23 2.36; Cl4 -2.18 -0.63 2.46; Cl5 1.11 0.31 4.18; Si(s) 0.60 -0.67 0.01; Ru(s) -2.05 -0.63 0.07; Ru(s) -0.39 1.81 0.01; Si(s) 2.16 1.81 0.30; I(l) 0.82 -2.52 2.57; I(l) 4.43 0.07 2.27; I(l) 1.93 6.13 2.45"}}, "notes": ["Each method takes the free molecule at its own lowest spin, with 0 unpaired electrons in rev-vdW-DF2, but 4 in r²SCAN+rVV10. On the surface they all began from rev-vdW-DF2's spin, so one that favours another may bind it too weakly, by up to several tenths of an eV."], "doubts": ["Some of these results are doubtful; see the notes after them."], "notes_on_the_results": {"doubts": ["In rev-vdW-DF2 1 of 6 starts of RuCl4* didn't stay as they were. The lowest of those became RuCl3* + Cl*, 0.05 eV above the given state, which may be short-lived.", "On a rigid slab the saddle has no imaginary mode, so its lowest one is left out of the rates."]}, "run_times": ["a search for a fragment's layers with the learned potential PET-MAD (74 atoms): 927 s on 16 vCPUs (AMD EPYC).", "anneals by molecular dynamics, and relaxations with a learned potential, and not DFT (68 atoms): 90 s on one shared H100.", "relaxations with a learned potential, and not DFT (68 atoms): 1 s on one shared H100.", "rev-vdW-DF2 relaxation of a slab in our DFT code, 5 runs (68 atoms): 54 to 101 s each on 16 vCPUs (AMD EPYC, Intel Xeon).", "rev-vdW-DF2 single point on a slab in our DFT code, with a search for lower electronic states, 4 runs (68 to 73 atoms): 21 to 442 s each on 16 vCPUs (AMD EPYC, Intel Xeon).", "a search for a fragment's poses with the learned potential PET-MAD (69 atoms): 687 s on 16 vCPUs (AMD EPYC).", "a search for a step's saddles with the learned potential PET-MAD, 2 runs (69 to 73 atoms): 426 to 1,206 s each on 16 vCPUs (AMD EPYC, Intel Xeon).", "a search for a fragment's poses among spectators with the learned potential PET-MAD (73 atoms): 400 s on 16 vCPUs (Intel Xeon).", "rev-vdW-DF2 search for a saddle and its ends in our DFT code, with the learned potential PET-MAD choosing the steps (73 atoms): 492 s on 16 vCPUs (AMD EPYC).", "r²SCAN+rVV10 single point on a slab in our DFT code, with a search for lower electronic states, 2 runs (68 to 73 atoms): 83 to 212 s each on 16 vCPUs (AMD EPYC).", "optB88-vdW single point on a slab in our DFT code, with a search for lower electronic states, 2 runs (68 to 73 atoms): 43 to 44 s each on 16 vCPUs (AMD EPYC, Intel Xeon).", "RPBE single point on a slab in our DFT code, with a search for lower electronic states, 2 runs (68 to 73 atoms): 24 to 66 s each on 16 vCPUs (AMD EPYC, Intel Xeon).", "rev-vdW-DF2 force constants of an adsorbate by finite differences in our DFT code (73 atoms): 697 s on 16 vCPUs (Intel Xeon)."]}